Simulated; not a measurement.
{"formula": "Cu2In3Ga9", "space_group": "Immm", "property": "optical response and colour of a metal", "method": {"name": "r²SCAN", "program": "dft", "known_error": "In our tests on 21 metals, its reflectance near 633 nm missed the measured one by 4 percentage points in the median, but by 19 to 28 in copper, TiN and AuAl₂, and in an earlier test by 38 in VN."}, "notes": ["The spectrum is that of independent particles, without local fields or spin–orbit coupling. The free electrons' damping isn't calculated, but taken as 0.1 eV. The transitions between bands are smeared by 0.1 eV, and their lifetimes, which would smooth peaks and dips, are left out.", "A reflectance is a flat surface's at normal incidence, and the colour is that of its mirror reflection in daylight. They and ε are means over polarisations. The film is free-standing and has that mean ε, and the sunlight is AM1.5G. The sphere is far smaller than the wavelength, and a value for a range is a mean over photon energy.", "The lowest plasmon is taken as the first energy at which ε₁ rises through zero with an ε₂ under 2, or under 5 if that zero is sharp. The strongest peak of energy loss can lie far higher. Over 8 eV ε₁ often grazes zero, so the plasmon can be many eV wide, and another zero could have counted. Its energy hasn't been tested against measurement."], "values": {"unscreened_plasma_energy_of_free_electrons_eV": 6.65, "least_unscreened_plasma_energy_over_polarisations_eV": 6.18, "polarisation_of_plasmon_and_onset": "along a", "lowest_plasmon_eV": 13.19, "interband_onset_eV": null, "reflectance_percent": {"450 nm": 84, "550 nm": 84, "633 nm": 83, "650 nm": 83}, "permittivity_at_633_nm": {"ε1": -41, "ε2": 33}, "interband_ε2": {"0.5 eV": 218, "0.75 eV": 130, "1 eV": 96, "1.25 eV": 64, "1.5 eV": 57, "2 eV": 30, "3 eV": 9.5, "5 eV": 2.8}, "plasmonic_quality_−ε1/ε2_at_633_nm": 1.3, "colour_CIELAB": {"L*": 93, "a*": 0, "b*": 0, "C*": 0}, "sunlight_absorbed_by_an_opaque_piece_percent": 16, "daylight_through_a_10_nm_film_percent": 10, "width_of_hyperbolic_range_eV": 0.0, "absorption_of_a_small_sphere_in_water_um2_per_um3": {"400 to 700 nm": 4.9, "700 to 1350 nm": 1.5}, "mean_interband_ε2_from_800_to_2500_nm": 103}, "structure": {"cell": {"a": 4.195, "b": 10.41, "c": 11.913}, "sites": [["Cu", "4g", 0, 0.2828, 0], ["In", "2b", 0, 0.5, 0.5], ["In", "4j", 0.5, 0, 0.3232], ["Ga", "2c", 0.5, 0.5, 0], ["Ga", "8l", 0, 0.1263, 0.1646], ["Ga", "8l", 0, 0.2164, 0.3729]], "relaxed_in": "r²SCAN", "starting_structure": "a calculated one from the Alexandria database"}, "ground_state": {"method": "r²SCAN", "program": "dft", "energy_above_hull_meV_per_atom": 93, "magnetic_order": "none"}, "notes_on_the_results": {"notes": ["The free electrons' plasma energy is 6.65 eV (7.2 along a, 6.5 along b and 6.2 along c). The plasmon is given for light polarised along a, where the crystal conducts best. With the transitions between bands, the lowest plasmon lies at 13.19 eV, where that polarisation's ε₁ rises through zero and ε₂, with the free electrons' part, is 0.18.", "For light polarised along a, the ε₂ of the transitions between bands is already over 1 at 0.3 eV, the lowest energy that is looked at, so no onset is given. A clear window, in which it stays under 1 just above the plasmon, is looked for only where the plasmon lies under 5 eV.", "At 633 nm, depending on the polarisation, it reflects 83% along a, 87% along b and 81% along c, a contrast of 5 points by the unrounded values.", "The absorption of a small sphere of it in water has no strong, clear peak between 0.5 and 5 eV, but rises to 64 μm² per μm³ by 5 eV. The sphere's plasmon needs ε₁ near −3.5 and a small ε₂."]}, "run_times": {"this_property": ["r²SCAN single point with independent-particle optics (14 atoms, 288 k-points, 144-point k-mesh for the optics, 176 bands, k·p interpolation between the k-points): 54 s on 16 vCPUs (AMD EPYC)."]}}